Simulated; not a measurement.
{"formula": "Bi4GeTe7", "space_group": "P-3m1", "property": "the gap and the moments in a hybrid functional", "method": {"name": "a hybrid functional, starting from the crystal as relaxed in r²SCAN+rVV10", "program": "dft", "settings": {"hybrid": "PBE0"}, "run_in": "PBE0", "as_run": ["The DFT code calculated the crystal as relaxed in r²SCAN+rVV10, with no atom moved, in PBE0, which has 25% exact exchange at every range, with the rest of exchange and correlation from PBE."], "in_general": "Bands and any moments are made self-consistent in the hybrid from the ground state's magnetic order, with atoms held and without spin–orbit coupling. The less a crystal screens, the more exact exchange it needs. In our tests against 125 nonmagnetic solids' measured gaps, HSE06 was mostly nearer where PBE0 gave under 5 eV, which averaged 0.5 too wide. PBE0 was nearer above. Beyond 6.5 eV both fell short. The DFT code gives the levels and the moments, and our own scripts find the band edges among them.", "caveats": ["Spin–orbit coupling, which is left out, may narrow or close this gap. In our tests on 266 insulators with bismuth, pooled over methods from PBE and r²SCAN to hybrids and G₀W₀, it took 0.45 eV off the gap in the median, and up to 1.7.", "The real crystal has Ge and Bi partly mixed. This is an ordered model of it."]}, "notes": ["The DFT code calculated the crystal as relaxed in r²SCAN+rVV10, with no atom moved, in PBE0, which has 25% exact exchange at every range, with the rest of exchange and correlation from PBE."], "values": {"band_gap_by_PBE0_in_eV": 1.45}, "structure": {"cell": {"a": 4.359, "c": 24.436}, "sites": [["Bi", "2d", "1/3", "2/3", 0.1523], ["Bi", "2d", "1/3", "2/3", 0.4159], ["Ge", "1a", 0, 0, 0], ["Te", "1b", 0, 0, 0.5], ["Te", "2c", 0, 0, 0.2231], ["Te", "2d", "1/3", "2/3", 0.6549], ["Te", "2d", "1/3", "2/3", 0.9329]], "relaxed_in": "r²SCAN+rVV10", "starting_structure": "a calculated one from the Materials Project"}, "notes_on_the_results": {"notes": ["Band gap (PBE0): 1.45 eV, direct, at A. Spin–orbit coupling, which is left out, may narrow or close this gap. In our tests on 266 insulators with bismuth, pooled over methods from PBE and r²SCAN to hybrids and G₀W₀, it took 0.45 eV off the gap in the median, and up to 1.7. r²SCAN+rVV10's own gap is 0.79 eV, and direct."]}, "run_times": {"this_calculation": ["PBE0 single point (12 atoms, 36 k-points): 26 s on 16 vCPUs (AMD EPYC).", "PBE0 single point with band energies (12 atoms, 36 k-points, bands at 5 k-points): 47 s on 16 vCPUs (AMD EPYC).", "Together these used 19 vCPU-minutes."]}}